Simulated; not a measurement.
{"formula": "Sr4FeRh2O9", "space_group": "P321", "property": "refractive index and optical absorption", "method": {"name": "r²SCAN+U by independent particles, moved to HSE06's gap, without excitons, local fields, phonons or spin–orbit coupling", "program": "dft", "known_error": "We have no test on magnets, and in our tests on 54 other crystals with direct gaps over 1.2 eV, it missed the refractive index measured below the gap by 3% on average."}, "notes": ["The onsets share the error of HSE06's gap. In our tests on 44 magnetic insulators of 3d metals, HSE06 missed the measured gap, mostly an edge of absorption, by 0.7 eV on average, and was usually too wide.", "The remaining notes are on the crystal's structure and ground state.", "r²SCAN+U can choose the wrong magnetic order, or give one to a crystal that really has none."], "caution": "Some of these results are doubtful; see the notes after them.", "structure": {"cell": {"a": 9.639, "c": 8.008}, "sites": [["Sr", "3e", 0.3648, 0, 0], ["Sr", "3f", 0.3262, 0, 0.5], ["Sr", "6g", 0.0277, 0.6961, 0.7547], ["Fe", "1a", 0, 0, 0], ["Fe", "2d", "1/3", "2/3", 0.2357], ["Rh", "2c", 0, 0, 0.3389], ["Rh", "2d", "1/3", "2/3", 0.5719], ["Rh", "2d", "1/3", "2/3", 0.8945], ["O", "3f", 0.8366, 0, 0.5], ["O", "6g", 0.0064, 0.1612, 0.1771], ["O", "6g", 0.1563, 0.5099, 0.7346], ["O", "6g", 0.1826, 0.6834, 0.0545], ["O", "6g", 0.1905, 0.6887, 0.4103]], "relaxed_in": "r²SCAN+U (U = 2.5 eV on Fe)", "starting_structure": "a calculated one from the Materials Project"}, "values": {"refractive_index_at_long_wavelengths": 2.3, "electronic_permittivity": 5.37, "refractive_index_at_589_nm": 2.81, "refractive_index_at_589_nm_by_polarisation": {"across c": 2.14, "along c": 4.14}, "birefringence_at_long_wavelengths": 0.589, "birefringence_at_589_nm": 2.003, "abbe_number": null, "onset_of_direct_absorption_at_1_per_μm_eV": 1.42, "onset_above_band_gap_eV": 0.01, "onset_of_direct_absorption_at_10_per_μm_eV": 1.96, "direct_absorption_at_589_nm_per_μm": 19, "efficiency_of_an_ideal_solar_cell_0.5_μm_thick_by_direct_absorption_percent": 29.8}, "ground_state": {"method": "r²SCAN+U", "program": "dft", "energy_above_hull_meV_per_atom": 0, "magnetic_order": "ferrimagnetic", "kind_of_order_is_decided_in_this_method": false}, "notes_on_the_results": {"notes": ["Every transition is moved up by 1.05 eV, which makes the least direct gap 1.41 eV, as in HSE06. That is also its band gap.", "The transition across r²SCAN+U's least direct gap, at L, is forbidden or nearly so: its Kane energy 2|p|²/m is under 0.01 eV. No transition at that point up to 3.0 eV higher has a mean Kane energy of 1 eV.", "Some polarisation reaches 1 per μm at 1.41 eV, and at 1.60 eV all of them do, a spread of 0.19 eV. By axis, it is first reached at 1.60 eV across c and 1.41 eV along c.", "Up to 8 eV, the mean ε₂, smoothed by 0.1 eV, has 6 peaks, of which the lowest in energy and the most prominent are 4.5 at 2.1 eV, 2.0 at 4.5 eV, 7.6 at 6.0 eV and 5.8 at 7.3 eV.", "Light of 589 nm lies above the direct gap, so the index there is the real part of a complex one, which we haven't tested and which can change fast with the wavelength. The mean index doesn't rise from 656 nm to 486, where it is 2.77 and 1.92, so it has no Abbe number.", "The mean indices, the absorption, its onsets and the efficiency are from n and k averaged over the three principal polarisations, whose permittivities are the eigenvalues of the complex tensor. The electronic permittivity is the mean of those eigenvalues in the static limit, and so needn't be the mean index squared. At 589 nm the three polarisations have indices of 2.14, 2.14 and 4.14, and coefficients 4πk/λ of 0.91, 0.91 and 54 per μm. Where the polarisations differ much, a real film or powder can be far from their mean, depending on its grains' size and orientation.", "Sunlight (AM1.5G) offers 32.5 mA/cm² above the band gap of 1.41 eV, of which a film 500 nm thick on a mirror, with no reflection at its front, absorbs 29.2. With only the radiative loss of a perfect absorber with that gap, a film's efficiency would be 29.8%. That is as uncertain as the absorption near the edge.", "The shift exceeds the gap that it corrects, so the strength of the absorption near the edge is uncertain. Where that absorption is strong, the index is uncertain too, even at long wavelengths. In a magnet one shift for all transitions is crude, and those within an ion's own shell, which colour many such crystals, are missing.", "HSE06 can hold up moments and open a false gap in a compound of a 4d or 5d metal that is really a metal, as many ruthenates and molybdates are.", "The remaining notes are on the crystal's structure and ground state.", "The magnetic order is undecided, since the lowest states are too close to rank with confidence.", "The crystal has moments on Rh, which has no U, and in our tests on such compounds the gap in r²SCAN+U was typically a third of HSE06's.", "The ground state leaves out spin–orbit coupling, which is strong on Rh, and can change or remove the moments, and with them the order and any gap."]}, "run_times": {"this_property": ["HSE06 single point with band energies (48 atoms, 18 k-points, bands at 2 k-points, spin-polarised): 2.9 min on 32 vCPUs (AMD EPYC).", "r²SCAN+U single point with independent-particle optics (48 atoms, 72 k-points, 463 bands, k·p interpolation between the k-points, spin-polarised): 7.0 min on 16 vCPUs (AMD EPYC).", "r²SCAN+U single point with independent-particle optics (48 atoms, 72 k-points, 1 k-point for the optics, 160 empty bands, spin-polarised): 3.7 min on 16 vCPUs (AMD EPYC).", "Together these used 4.4 vCPU-hours."]}}